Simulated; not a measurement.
{"film": "amorphous In–Zn oxide (In:Zn = 1:1)", "defect": "a doubly ionised oxygen vacancy", "series": "Oxygen vacancies in whole cells of amorphous In–Ga–Zn oxides, from film to film", "method": "Plane-wave PAW DFT in our DFT code, at the one k-point (¼, ¼, ¼) and at the film's own fixed lattice. r²SCAN found the structures, with the middle of a smooth cutoff at 330 eV in the searches and then at 540 eV. HSE06, DD-PBE0 and HISS are single points at those structures, at 510 eV. DD-PBE0 has 1/ε∞ = 0.248 of exact exchange, by the film's calculated ε∞, and HISS is a double range-separated hybrid. An even number of electrons was relaxed without spin, and then tested for a lower magnetic state in r²SCAN, but not in the hybrids. \"HSE06, relaxed\" has each structure converged again in HSE06. The search alone was at the k-point (½, ½, ½). A site is named by the metals about its O in the perfect film. A vacancy's site is the O's place that is left over when all O are matched to those by the least movement. The vacancy was relaxed at every O, and again with each near O halfway into it. Further starts came from a learned potential, which relaxed nine hard shakes at every O, and annealed the 16 lowest sites for 16 ps at up to 900 K. The neutral vacancy was relaxed at every O and about the lowest ionised forms, with metals drawn together, but had no anneal of its own, which may raise the level. A neutral form counts only if it keeps its electrons, though one that gives them to the conduction band may lie lower. A minimum or a hop wasn't kept if its atoms that move over 0.5 Å (16 or more, for a neutral form) form a chain across the cell, and so join their own images. A glass can relax for good when it's disturbed. So at low or limiting minima the defect was undone and the film relaxed, and any gain of over 0.05 eV was added back there, and at each minimum that is nearer to that film than to the first. That test can miss a gain, so a low site may still owe some of its depth to one. It can also find a gain that a form hadn't taken, which puts that form too high. A vacancy's O was put back in its own place and in other holes, 24 of them for the lowest sites. Hops between those minima were then tried in rounds, the likeliest to carry the flow first, by nudged elastic bands, and each saddle was converged and relaxed down both sides. It gets the lesser of their gains, and lies no lower than either. A converged elastic band also joins its own ends, at its top, and a low one that failed to was run longer, with twice the images. A band can step over a narrow saddle or a gain, or pass through a minimum or a hop that spans the cell, and so may join its ends too low. A minimum's chain across the cell was counted from the first film. But once the search had ended, up to two refused minima of charge +2 were tested further, if they lay over 0.05 eV under the lowest and had no chain as counted from a film that had relaxed for good. Each was kept if it stayed that low after more tests for a gain, and also after allowing for its change against plain vacancies in a cell four times as large. A gain that those tests found was also added back at any kept minimum that is nearer to its film than to every earlier one. The long-range barrier is the top of the lowest way that was found from a site to its own periodic image, over the cell's lowest site, without the zero-point energy. The diffusivity D is that of one defect in equilibrium on the whole periodic network, as the mean of three axes. The search aims at the lowest way in any direction, so D is often that of one channel, which repeats from cell to cell. Rates are from harmonic transition-state theory with quantum modes and no thermal expansion, times Skodje and Truhlar's tunnelling factor for a parabolic barrier. A prefactor is one saddle's rate divided by exp(−barrier/kT), so it includes the zero-point energy, which the barrier leaves out. Every method's rate has r²SCAN's prefactor, in which any other mode within 15 cm⁻¹ of zero counts as 15. The modes are the whole cell's, at the search's settings. A site's share of the time includes its vibrations' free energy, and a rate from the lowest site counts only for that site's share. Only the sites and saddles that matter most were converged at 540 eV, and have their own hybrids and modes. The rest keep the search's energies, moved as those moved on average, though a hybrid can reorder them by a few tenths of an eV. A linear fit of ours, of the hybrids' energies to interatomic distances, then picked any further minima of charge +2 that a hybrid might put under the lowest, and up to three of those were converged too. One was passed over if it lay in another relaxed film, or if its own or a neighbour's undoing showed a gain in r²SCAN, or by that fit one of over half its depth in a hybrid. No value is the fit's. It also picked saddles to converge, where their assumed heights made a hybrid's way across seem too low or too high. A step's free energy is never taken as lower than that of either end. Where unconverged minima more than halved D in that way, the weightiest were converged too. A missed hop would make D too low, and a missed deeper site too high. A real film also has rarer and deeper sites than one cell, and other defects that trap, so fewer defects should move more slowly there. A formation energy has the Fermi level at the same method's conduction edge, with the atoms at rest, counts O from ½O₂ and H from ½H₂, and has Kumagai and Oba's correction for a charge's images, as the mean over the cell's converged structures at that charge. The level is the Fermi level at which the lowest forms that were found at the two charges tie, wherever they lie in the cell. It's counted from that edge, so one in the gap is negative. D is the vacancy's, as the net flow of O that it carries, and not a tracer's. D at the edge is for the Fermi level at the conduction edge, if the ionised vacancy freely becomes the cell's lowest neutral one, which is assumed not to move. That one's hops would raise it, and a lower neutral form would lower it. It leaves out the charge +1, and the change in vibrations between those two. In, Ga and Zn count as bonded to O within 2.65, 2.35 and 2.5 Å, and to H within 2.45, 2.2 and 2.25. A bond to O is broken or made if it passes that by 0.15 Å on both sides. Each quantity is over those cells that have it. Without the gains that were added back, r²SCAN's mean barrier in the search would be 1.43 eV and not 1.16.", "film's_making": "The film is modelled by 7 cubic, periodic and stoichiometric cells of 162 atoms, with no surface and no hydrogen of their own. A learned potential cooled each from a melt, at 10 K/ps from 1,900 to 700 K, at no pressure. 5 more of this film's cells were dropped for beginning to crystallise. r²SCAN relaxed the cells to zero pressure, though a cube keeps a shear stress of about 1 GPa, and aged them: it put a vacancy (neutral, and +2) or a proton at each O, or a hydride beside each metal atom, relaxed, undid that and relaxed again, and kept any form that was over 0.04 eV lower with no O–O or metal–metal bond. A wider search can still find lower ones. A sputtered or ALD film isn't made so, and its structure may differ.", "known_errors": {"sites": "In six cells of different compositions, r²SCAN's search for the ionised vacancy went on with more starts at every O, about 65% more hops and a longer anneal at 1,000 K, which lowered the lowest site in two, by 0.05 and 0.15 eV (2 and 10% of the long-range barrier). None of those cells was of lowered density. A minimum that is nearer to several relaxed films than to the first takes the greatest of their gains, which may be too much. At the search's own sites every method takes r²SCAN's gain, which the lowest has in about a third of the cells. Some of a site's depth in a hybrid may be a gain of the film's that r²SCAN lacks. The remaining tests were of defects at single sites in such films. Forms in five compositions were relaxed again in cells eight times as large, in r²SCAN at the lower cutoff and with no new search. Some bare vacancies then gave their electrons to the band, and fell by 0.4 to 1.5 eV (30% of r²SCAN's gap or more), so the small cell can hold forms that a film wouldn't. They were all three neutral ones whose filled level lay within 0.3 eV of the conduction edge, three of 13 from there to 0.7, and seven of nine at +1 within 0.6, but none of 13 deeper forms. With electrons kept at the defect, 39 levels moved by 0.05 eV (root mean square; 4% of that gap), and 81 formation energies by 0.06, but 20 others, in which more than five atoms move over 0.5 Å, by 0.18 (15%). At the same structures, 16 r²SCAN levels differed in VASP by 0.04 eV, and 40 formation energies by 0.07 (root mean squares; 3 and 5% of the gap). From each method's conduction edge, 29 levels lay on average 0.57 eV higher in r²SCAN than in the RPA with G₀W₀'s edge, and 0.40 higher in HSE06 (19 and 14% of G₀W₀'s gap). DD-PBE0's and HISS's differed from the RPA's by 2 and 5% of it (root mean squares), though their gaps are 17% wider.", "diffusion": "An ionised vacancy's change fills much of so small a cell, so one cell's figures are rough. In six cells of different compositions, r²SCAN's search went on with more starts at every O, about 65% more hops and a longer anneal at 1,000 K. That found a lower way across in three, by 0.10 to 0.32 eV, and moved the barrier by 0.13 eV (root mean square; 9%) and D at 300 °C by 0.9 of a decade. In 12 cells the lowest site and the two weightiest saddles were converged again in a cell eight times as large, in r²SCAN at the lower cutoff and with no new search. The heights of 19 saddles moved by 0.27 eV (root mean square; 19% of the mean barrier), and by up to 0.8, while 5 didn't converge. None of those cells was of lowered density. A minimum that is nearer to several relaxed films than to the first takes the greatest of their gains, which may be too much. At the search's own sites every method takes r²SCAN's gain, which the lowest has in about a third of the cells. Some of a site's depth in a hybrid may be a gain of the film's that r²SCAN lacks. The remaining tests were of single hops in such films. At the full cutoff and with opposite finite differences, 12 hops' r²SCAN prefactors moved by 0.08 of a decade (root mean square; 20%), but the harmonic approximation itself wasn't tested. At the same structures, 31 r²SCAN barriers differed in VASP by 0.05 eV (root mean square; 6%). Against the RPA at the same structures, 36 barriers of defects with H were on average 12% lower in r²SCAN, and 7 to 8% in HSE06 and DD-PBE0, while HISS's scattered by 12%. For 24 of bare vacancies, the root mean square difference was 5% in HSE06 and DD-PBE0, 10% in r²SCAN and 14% in HISS."}, "lab_check": {"sites": "We found no measured thermodynamic level or formation energy of this defect in an amorphous film, so those and their trends with composition are unchecked. In crystalline ZnO, each method makes the vacancy deep, with no stable +1 charge, as is observed. Its filled level's depth there was 32% (1.0 eV) less than its absorption peak's energy in HSE06, which misses our bar of 0.8 eV, and 9 to 11% less in DD-PBE0 and HISS. With no bar set, 53 neutral vacancies' filled levels in amorphous InGaZnO₄ were compared with the mean optical depths of states in two sorts of transistor, which were put down to vacancies only by comparison with DFT. On average HSE06's were 17 and 31% too shallow, DD-PBE0's 36 and 13% too deep, and HISS's within 15%. HSE06's gap of amorphous InGaZnO₄ is 21% under measured ones, and DD-PBE0's and HISS's are 8 to 9% over.", "diffusion": "We found no measured barrier or rate that is known to be this defect's, so these values are unchecked. Models of films' anneals and transistors' drift that were built on like calculations have missed their tests against measurements."}, "density_g/cm³": 6.32, "cells": 7, "the level (+2/0) between a cell's lowest forms, from the conduction edge, in eV": {"cells": 7, "mean": {"r²SCAN": 0.56, "HSE06": 0.38, "DD-PBE0": 0.08, "HISS": 0.08, "HSE06, relaxed": 0.34}, "standard_deviation": {"r²SCAN": 0.14, "HSE06": 0.13, "DD-PBE0": 0.13, "HISS": 0.1, "HSE06, relaxed": 0.12}, "least": {"r²SCAN": 0.41, "HSE06": 0.23, "DD-PBE0": -0.07, "HISS": -0.07, "HSE06, relaxed": 0.18}, "most": {"r²SCAN": 0.82, "HSE06": 0.55, "DD-PBE0": 0.26, "HISS": 0.19, "HSE06, relaxed": 0.49}, "note": "In 2 of those cells it rests on a trap that is shallow in r²SCAN, and half or more of such forms ionised in a larger cell."}, "a cell's lowest formation energy at charge +2, with the Fermi level at the conduction edge, in eV": {"cells": 7, "mean": {"r²SCAN": 1.43, "HSE06": 1.49, "DD-PBE0": 2.1, "HISS": 2.38, "HSE06, relaxed": 1.56}, "standard_deviation": {"r²SCAN": 0.19, "HSE06": 0.24, "DD-PBE0": 0.24, "HISS": 0.31, "HSE06, relaxed": 0.25}, "least": {"r²SCAN": 1.12, "HSE06": 1.16, "DD-PBE0": 1.76, "HISS": 1.9, "HSE06, relaxed": 1.24}, "most": {"r²SCAN": 1.67, "HSE06": 1.86, "DD-PBE0": 2.47, "HISS": 2.76, "HSE06, relaxed": 1.94}}, "a cell's lowest formation energy at charge 0, with the Fermi level at the conduction edge, in eV": {"cells": 7, "mean": {"r²SCAN": 2.54, "HSE06": 2.25, "DD-PBE0": 2.26, "HISS": 2.54, "HSE06, relaxed": 2.23}, "standard_deviation": {"r²SCAN": 0.18, "HSE06": 0.2, "DD-PBE0": 0.2, "HISS": 0.28, "HSE06, relaxed": 0.19}, "least": {"r²SCAN": 2.3, "HSE06": 1.96, "DD-PBE0": 1.97, "HISS": 2.23, "HSE06, relaxed": 1.96}, "most": {"r²SCAN": 2.77, "HSE06": 2.53, "DD-PBE0": 2.53, "HISS": 2.87, "HSE06, relaxed": 2.49}}, "the long-range barrier at charge +2, in eV": {"cells": 7, "mean": {"r²SCAN": 1.17, "HSE06": 1.27, "DD-PBE0": 1.27, "HISS": 1.47, "HSE06, relaxed": 1.25}, "standard_deviation": {"r²SCAN": 0.15, "HSE06": 0.13, "DD-PBE0": 0.13, "HISS": 0.17, "HSE06, relaxed": 0.13}, "least": {"r²SCAN": 0.95, "HSE06": 1.07, "DD-PBE0": 1.07, "HISS": 1.3, "HSE06, relaxed": 1.07}, "most": {"r²SCAN": 1.36, "HSE06": 1.44, "DD-PBE0": 1.44, "HISS": 1.69, "HSE06, relaxed": 1.43}}, "D's activation energy from 100 to 400 °C, in eV": {"cells": 7, "mean": {"r²SCAN": 1.16, "HSE06": 1.23, "DD-PBE0": 1.23, "HISS": 1.4, "HSE06, relaxed": 1.2}, "standard_deviation": {"r²SCAN": 0.15, "HSE06": 0.14, "DD-PBE0": 0.15, "HISS": 0.17, "HSE06, relaxed": 0.14}, "least": {"r²SCAN": 0.96, "HSE06": 1.04, "DD-PBE0": 1.04, "HISS": 1.15, "HSE06, relaxed": 1.03}, "most": {"r²SCAN": 1.32, "HSE06": 1.41, "DD-PBE0": 1.41, "HISS": 1.62, "HSE06, relaxed": 1.39}}, "the formation energy at charge +2 at the top of the lowest way of hops across a cell, with the Fermi level at the conduction edge, in eV": {"cells": 7, "mean": {"r²SCAN": 2.6, "HSE06": 2.77, "DD-PBE0": 3.37, "HISS": 3.85, "HSE06, relaxed": 2.82}, "standard_deviation": {"r²SCAN": 0.25, "HSE06": 0.27, "DD-PBE0": 0.27, "HISS": 0.32, "HSE06, relaxed": 0.27}, "least": {"r²SCAN": 2.07, "HSE06": 2.23, "DD-PBE0": 2.83, "HISS": 3.2, "HSE06, relaxed": 2.31}, "most": {"r²SCAN": 2.83, "HSE06": 3.13, "DD-PBE0": 3.73, "HISS": 4.23, "HSE06, relaxed": 3.21}}, "log10 of D, in cm²/s, at 100 °C": {"cells": 7, "mean": {"r²SCAN": -17.9, "HSE06": -18.7, "DD-PBE0": -18.7, "HISS": -20.5, "HSE06, relaxed": -18.4}, "standard_deviation": {"r²SCAN": 1.8, "HSE06": 1.8, "DD-PBE0": 1.8, "HISS": 2.2, "HSE06, relaxed": 1.6}}, "log10 of D, in cm²/s, at 200 °C": {"cells": 7, "mean": {"r²SCAN": -14.6, "HSE06": -15.2, "DD-PBE0": -15.2, "HISS": -16.5, "HSE06, relaxed": -14.9}, "standard_deviation": {"r²SCAN": 1.5, "HSE06": 1.4, "DD-PBE0": 1.4, "HISS": 1.7, "HSE06, relaxed": 1.3}}, "log10 of D, in cm²/s, at 300 °C": {"cells": 7, "mean": {"r²SCAN": -12.4, "HSE06": -12.9, "DD-PBE0": -12.9, "HISS": -13.9, "HSE06, relaxed": -12.7}, "standard_deviation": {"r²SCAN": 1.2, "HSE06": 1.1, "DD-PBE0": 1.1, "HISS": 1.5, "HSE06, relaxed": 1.0}}, "log10 of D, in cm²/s, at 400 °C": {"cells": 7, "mean": {"r²SCAN": -10.9, "HSE06": -11.3, "DD-PBE0": -11.3, "HISS": -12.1, "HSE06, relaxed": -11.1}, "standard_deviation": {"r²SCAN": 1.0, "HSE06": 0.9, "DD-PBE0": 0.9, "HISS": 1.2, "HSE06, relaxed": 0.8}}, "log10 of D at the edge, in cm²/s, at 100 °C": {"cells": 7, "mean": {"r²SCAN": -17.9, "HSE06": -18.7, "DD-PBE0": -19.1, "HISS": -20.9, "HSE06, relaxed": -18.4}, "standard_deviation": {"r²SCAN": 1.8, "HSE06": 1.8, "DD-PBE0": 2.0, "HISS": 2.4, "HSE06, relaxed": 1.6}}, "log10 of D at the edge, in cm²/s, at 200 °C": {"cells": 7, "mean": {"r²SCAN": -14.6, "HSE06": -15.2, "DD-PBE0": -15.4, "HISS": -16.8, "HSE06, relaxed": -14.9}, "standard_deviation": {"r²SCAN": 1.5, "HSE06": 1.4, "DD-PBE0": 1.6, "HISS": 1.9, "HSE06, relaxed": 1.3}}, "log10 of D at the edge, in cm²/s, at 300 °C": {"cells": 7, "mean": {"r²SCAN": -12.4, "HSE06": -12.9, "DD-PBE0": -13.1, "HISS": -14.1, "HSE06, relaxed": -12.7}, "standard_deviation": {"r²SCAN": 1.2, "HSE06": 1.1, "DD-PBE0": 1.3, "HISS": 1.6, "HSE06, relaxed": 1.0}}, "log10 of D at the edge, in cm²/s, at 400 °C": {"cells": 7, "mean": {"r²SCAN": -10.9, "HSE06": -11.3, "DD-PBE0": -11.5, "HISS": -12.3, "HSE06, relaxed": -11.1}, "standard_deviation": {"r²SCAN": 1.0, "HSE06": 0.9, "DD-PBE0": 1.1, "HISS": 1.4, "HSE06, relaxed": 0.8}}, "r²SCAN's_energy_at_charge_+2_after_a_plain_relaxation,_over_its_cell's_mean,_by_the_metals_about_the_O_eV": {"Zn4": "-0.19, with a standard deviation of 0.77 over 17 sites", "In2Zn": "-0.16, with a standard deviation of 0.54 over 43 sites", "In4": "-0.06, with a standard deviation of 0.61 over 55 sites", "InZn2": "-0.05, with a standard deviation of 0.59 over 34 sites", "InZn3": "0.01, with a standard deviation of 0.57 over 101 sites", "In3Zn": "0.03, with a standard deviation of 0.53 over 153 sites", "In2Zn2": "0.05, with a standard deviation of 0.59 over 182 sites", "In3": "0.09, with a standard deviation of 0.57 over 26 sites"}}